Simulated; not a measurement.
{"series": "Defects on Ga's site in GaN, at a charge of −1, as scatterers of heat", "what_changes": "the guest", "about": "These values are gathered from the members' own records, and the series may have further members that aren't given here. A pair of members is compared in the methods that have both. The methods disagree on it if two put it in opposite orders, each by more than any stated margin, and it's otherwise too close to tell if one is within that margin. Signs are counted likewise. A percentage is null where the mean size is within the margin. Agreement between methods doesn't show that they're right.", "quantities": [{"quantity": "the thermal resistivity that 1e20 defects per cm³ add at 300 K, in m K/kW", "methods_and_checks": ["Each value is from VASP's force constants in that method, our T-matrix for one defect, and phono3py's Boltzmann equation, with our own sum over the three lowest branches. HSE06 and PBEsol take part of their force constants from r²SCAN, so the three aren't independent. Scattering by free carriers is left out, and for dopants that give them the measured added resistivity is typically four times r²SCAN's. For other impurities r²SCAN's is typically off by a factor of 1.6, either way. Both missed our pass mark of 1.5. Defects nearly always lower the conductivity, so the tally of signs says little here."], "members": [{"member": "Be", "r²SCAN": 2.22, "HSE06": 2.07, "PBEsol": 2.24}, {"member": "Mg", "r²SCAN": 1.95, "HSE06": 1.8, "PBEsol": 2.01}, {"member": "Ca", "r²SCAN": 3.47, "HSE06": 3.26, "PBEsol": 3.42}, {"member": "Mn", "r²SCAN": 1.77, "HSE06": 1.46, "PBEsol": 1.97}, {"member": "Co", "r²SCAN": 1.16, "HSE06": 0.9, "PBEsol": 1.48}, {"member": "Ni", "r²SCAN": 3.54, "HSE06": 3.63}, {"member": "Cu", "r²SCAN": 9.72, "HSE06": 8.93, "PBEsol": 11.9}, {"member": "Zn", "r²SCAN": 1.21, "HSE06": 1.11, "PBEsol": 1.19}, {"member": "Sr", "r²SCAN": 6.17, "HSE06": 5.96, "PBEsol": 6.19}, {"member": "Cd", "r²SCAN": 4.23, "HSE06": 3.94, "PBEsol": 4.19}, {"member": "Ba", "r²SCAN": 8.51, "HSE06": 8.16, "PBEsol": 8.63}, {"member": "Pt", "r²SCAN": 11.5, "HSE06": 11.8, "PBEsol": 12.4}, {"member": "Hg", "r²SCAN": 6.86, "HSE06": 6.61, "PBEsol": 6.95}, {"member": "Pb", "note": "It's rough in PBEsol, for a reason that its own record gives.", "r²SCAN": 9.51, "HSE06": 9.2, "PBEsol": 9.75}], "agreement": {"all methods": {"on_each_member's_sign": {"agree": 14, "disagree": 0}, "on_each_pair's_order": {"agree": 89, "disagree": 2}}, "HSE06 against r²SCAN": {"on_each_member's_sign": {"agree": 14, "disagree": 0}, "on_each_pair's_order": {"agree": 90, "disagree": 1}, "mean_difference": -0.214, "mean_absolute_difference_as_percent_of_the_mean_size": 5.2, "mean_absolute_difference_in_changes_between_members_as_percent_of_their_mean_size": 6.1}, "PBEsol against r²SCAN": {"on_each_member's_sign": {"agree": 13, "disagree": 0}, "on_each_pair's_order": {"agree": 77, "disagree": 1}, "mean_difference": 0.311, "mean_absolute_difference_as_percent_of_the_mean_size": 6.2, "mean_absolute_difference_in_changes_between_members_as_percent_of_their_mean_size": 12.3}}}, {"quantity": "the fall in the conductivity, as a mean over directions, at 300 K with 1e20 defects per cm³, in per cent", "methods_and_checks": ["Each value is from VASP's force constants in that method, our T-matrix for one defect, and phono3py's Boltzmann equation, with our own sum over the three lowest branches. HSE06 and PBEsol take part of their force constants from r²SCAN, so the three aren't independent. Scattering by free carriers is left out, and for dopants that give them the measured added resistivity is typically four times r²SCAN's. For other impurities r²SCAN's is typically off by a factor of 1.6, either way. Both missed our pass mark of 1.5. Defects nearly always lower the conductivity, so the tally of signs says little here."], "members": [{"member": "Be", "r²SCAN": 34.4, "HSE06": 32.6, "PBEsol": 33.1}, {"member": "Mg", "r²SCAN": 31.5, "HSE06": 29.6, "PBEsol": 30.7}, {"member": "Ca", "r²SCAN": 45.1, "HSE06": 43.4, "PBEsol": 43.0}, {"member": "Mn", "r²SCAN": 29.5, "HSE06": 25.5, "PBEsol": 30.4}, {"member": "Co", "r²SCAN": 21.5, "HSE06": 17.4, "PBEsol": 24.6}, {"member": "Ni", "r²SCAN": 45.6, "HSE06": 46.0}, {"member": "Cu", "r²SCAN": 69.7, "HSE06": 67.7, "PBEsol": 72.5}, {"member": "Zn", "r²SCAN": 22.2, "HSE06": 20.7, "PBEsol": 20.9}, {"member": "Sr", "r²SCAN": 59.3, "HSE06": 58.3, "PBEsol": 57.8}, {"member": "Cd", "r²SCAN": 50.0, "HSE06": 48.0, "PBEsol": 48.1}, {"member": "Ba", "r²SCAN": 66.8, "HSE06": 65.7, "PBEsol": 65.6}, {"member": "Pt", "r²SCAN": 73.1, "HSE06": 73.5, "PBEsol": 73.3}, {"member": "Hg", "r²SCAN": 61.9, "HSE06": 60.8, "PBEsol": 60.5}, {"member": "Pb", "note": "It's rough in PBEsol, for a reason that its own record gives.", "r²SCAN": 69.2, "HSE06": 68.3, "PBEsol": 68.3}], "agreement": {"margin": 1.0, "all methods": {"on_each_member's_sign": {"agree": 14, "disagree": 0}, "on_each_pair's_order": {"agree": 86, "disagree": 1, "too_close_to_tell": 4}}, "HSE06 against r²SCAN": {"on_each_member's_sign": {"agree": 14, "disagree": 0}, "on_each_pair's_order": {"agree": 88, "disagree": 0, "too_close_to_tell": 3}, "mean_difference": -1.59, "mean_absolute_difference_as_percent_of_the_mean_size": 3.5, "mean_absolute_difference_in_changes_between_members_as_percent_of_their_mean_size": 6.6}, "PBEsol against r²SCAN": {"on_each_member's_sign": {"agree": 13, "disagree": 0}, "on_each_pair's_order": {"agree": 74, "disagree": 0, "too_close_to_tell": 4}, "mean_difference": -0.415, "mean_absolute_difference_as_percent_of_the_mean_size": 3.1, "mean_absolute_difference_in_changes_between_members_as_percent_of_their_mean_size": 8.0}}}, {"quantity": "the guest's mean stiffness against being moved alone, as a change in per cent from that of the atom that it replaces", "methods_and_checks": ["Each value is from VASP's force constants in that method, our T-matrix for one defect, and phono3py's Boltzmann equation, with our own sum over the three lowest branches. HSE06 and PBEsol take part of their force constants from r²SCAN, so the three aren't independent. Scattering by free carriers is left out, and for dopants that give them the measured added resistivity is typically four times r²SCAN's. For other impurities r²SCAN's is typically off by a factor of 1.6, either way. Both missed our pass mark of 1.5."], "members": [{"member": "Be", "r²SCAN": -50.0, "HSE06": -49.0, "PBEsol": -46.0}, {"member": "Mg", "r²SCAN": -27.0, "HSE06": -27.0, "PBEsol": -26.0}, {"member": "Ca", "r²SCAN": -22.0, "HSE06": -21.0, "PBEsol": -21.0}, {"member": "Mn", "r²SCAN": -37.0, "HSE06": -35.0, "PBEsol": -38.0}, {"member": "Co", "r²SCAN": -36.0, "HSE06": -32.0, "PBEsol": -38.0}, {"member": "Ni", "r²SCAN": -41.0, "HSE06": -38.0}, {"member": "Cu", "r²SCAN": -55.0, "HSE06": -49.0, "PBEsol": -57.0}, {"member": "Zn", "r²SCAN": -41.0, "HSE06": -39.0, "PBEsol": -39.0}, {"member": "Sr", "r²SCAN": -20.0, "HSE06": -19.0, "PBEsol": -18.0}, {"member": "Cd", "r²SCAN": -33.0, "HSE06": -31.0, "PBEsol": -31.0}, {"member": "Ba", "r²SCAN": -24.0, "HSE06": -22.0, "PBEsol": -22.0}, {"member": "Pt", "r²SCAN": -50.0, "HSE06": -49.0, "PBEsol": -48.0}, {"member": "Hg", "r²SCAN": -48.0, "HSE06": -44.0, "PBEsol": -45.0}, {"member": "Pb", "note": "It's rough in PBEsol, for a reason that its own record gives.", "r²SCAN": -25.0, "HSE06": -23.0, "PBEsol": -24.0}], "agreement": {"margin": 2.0, "all methods": {"on_each_member's_sign": {"agree": 14, "disagree": 0}, "on_each_pair's_order": {"agree": 76, "disagree": 0, "too_close_to_tell": 15}}, "HSE06 against r²SCAN": {"on_each_member's_sign": {"agree": 14, "disagree": 0}, "on_each_pair's_order": {"agree": 78, "disagree": 0, "too_close_to_tell": 13}, "mean_difference": 2.21, "mean_absolute_difference_as_percent_of_the_mean_size": 6.1, "mean_absolute_difference_in_changes_between_members_as_percent_of_their_mean_size": 12.5}, "PBEsol against r²SCAN": {"on_each_member's_sign": {"agree": 13, "disagree": 0}, "on_each_pair's_order": {"agree": 68, "disagree": 0, "too_close_to_tell": 10}, "mean_difference": 1.15, "mean_absolute_difference_as_percent_of_the_mean_size": 5.3, "mean_absolute_difference_in_changes_between_members_as_percent_of_their_mean_size": 14.2}}}]}